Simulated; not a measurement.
{"material": "amorphous Si₅₆Al₃₀P₁₄ oxide", "nominal_atomic_percent": {"Al": 10.27, "O": 65.75, "P": 4.79, "Si": 19.18}, "how_its_cells_were_made": "The learned potential PET-MAD-S 1.6 cooled 6 melts of about 100 atoms (starting temperature 3900 to 4400 K) at 86 to 97 K/ps, with its pressure corrected to DFT's, to 45% of their starting temperature, and then to 300 K in a few ps. VASP, in r²SCAN+rVV10 without spin, then relaxed each glass's atoms and volume at 0 K. Springs kept the hot anions from pairing. So fast a quench leaves more disorder than a real glass has, and the composition may really crystallise or unmix.", "cell": "Number 6 of 6. One cell's values scatter about the glass's.", "atoms_in_the_cell": {"Al": 9, "O": 64, "P": 5, "Si": 19}, "structure": {"method": "A learned potential's quench, last relaxed in r²SCAN+rVV10 by our DFT code.", "cubic_cell_side_angstrom": 11.224, "positions_angstrom": {"Al": [[1.91, 6.97, 0.53], [3.04, 6.85, 3.82], [6.97, 1.99, 7.18], [8.39, 6.15, 7.63], [11.09, 1.47, 8.29], [10.05, 8.43, 7.72], [2.0, 10.41, 7.89], [10.49, 10.66, 6.27], [9.39, 10.44, 0.45]], "O": [[1.37, 2.94, 4.27], [9.84, 0.43, 5.11], [3.46, 0.15, 7.64], [4.82, 0.18, 2.9], [3.48, 7.64, 0.63], [2.53, 6.96, 5.45], [0.66, 2.69, 1.76], [7.27, 0.54, 8.12], [5.25, 1.7, 6.74], [0.05, 8.59, 8.93], [10.84, 7.16, 4.03], [1.33, 1.77, 9.2], [3.73, 2.37, 8.65], [2.91, 1.35, 1.5], [9.12, 4.65, 7.06], [8.92, 8.86, 4.5], [7.7, 2.82, 1.2], [6.9, 9.85, 3.28], [7.69, 5.37, 1.11], [5.54, 4.01, 2.04], [6.83, 6.62, 7.04], [4.01, 2.86, 3.95], [10.84, 10.27, 10.75], [10.81, 2.9, 7.41], [1.83, 10.12, 9.63], [1.49, 6.7, 2.29], [10.07, 6.6, 1.52], [9.32, 0.86, 0.91], [1.48, 5.78, 10.56], [0.53, 0.11, 7.32], [10.97, 8.99, 6.05], [9.68, 0.89, 9.09], [9.53, 7.17, 6.5], [2.59, 3.03, 10.84], [5.36, 5.48, 8.87], [6.28, 8.01, 9.24], [4.33, 7.45, 7.44], [10.0, 2.67, 3.87], [0.95, 8.34, 0.03], [1.96, 6.65, 8.04], [4.03, 5.47, 3.66], [0.25, 4.91, 6.03], [11.1, 4.78, 3.04], [7.98, 2.17, 5.79], [8.01, 1.24, 3.31], [5.28, 9.41, 1.25], [2.8, 10.04, 1.87], [6.83, 0.3, 1.2], [2.93, 4.01, 1.86], [9.27, 10.07, 7.53], [6.62, 3.33, 8.3], [8.12, 7.7, 0.03], [7.82, 5.33, 9.24], [9.14, 9.51, 1.87], [2.56, 0.63, 4.01], [3.9, 8.18, 3.2], [2.31, 9.03, 7.0], [11.01, 5.17, 8.53], [8.24, 9.94, 9.97], [8.81, 7.64, 8.73], [2.86, 2.14, 6.25], [7.82, 7.43, 2.64], [6.17, 4.01, 10.67], [2.13, 4.14, 8.65]], "P": [[2.39, 2.83, 9.35], [0.63, 9.31, 10.16], [10.63, 4.41, 7.13], [3.87, 1.54, 7.26], [6.54, 4.52, 9.25]], "Si": [[8.93, 1.65, 4.58], [4.18, 4.12, 2.91], [8.45, 6.76, 1.32], [7.77, 8.28, 9.81], [3.24, 0.19, 2.58], [8.01, 1.33, 1.69], [2.71, 2.15, 4.59], [5.97, 10.55, 2.17], [8.56, 11.05, 8.68], [3.86, 8.75, 1.71], [0.14, 3.23, 3.26], [6.76, 4.08, 1.0], [8.21, 8.95, 3.05], [2.19, 2.74, 1.22], [2.78, 7.52, 6.92], [10.06, 7.94, 5.17], [1.31, 5.57, 8.99], [5.68, 6.95, 8.09], [11.16, 6.32, 2.7]]}}, "density": {"method": "The volume that VASP's r²SCAN+rVV10 gave after the learned potential's quench.", "known_error": "It was 4% from the measured density (root mean square) in 45 oxide glasses and dense films.", "g_per_cm3": 2.3}, "thermal_conductivity": {"method": "Calculated by the harmonic theory of Allen and Feldman, in r²SCAN+rVV10 without spin, by our plane-wave PAW DFT code. That relaxed the cell's atoms again at its volume, to 0.003 eV/Å, and found its force constants by perturbation theory, at 500 eV and Γ. They were interpolated to 4×4×4 wavevectors, with the long-ranged forces of the Born charges. A mode's diffusivity sums its couplings to the others by the heat flux, and we gave that sum's delta function a Gaussian's standard deviation of 1.5 meV, which is four spacings of the lower half of the modes. The modes have Bose–Einstein statistics, and the structure is frozen at every temperature. Anharmonicity, the long free paths of sound waves, any electrons' heat and a film's interfaces are left out.", "known_error": "It usually reads low, and it failed its check on films. For about 55 bulk oxide glasses at room temperature, it gave a median 0.8 of the measured value, and 0.65 to 1.1 for eight in ten. About a quarter of those were measured as diffusivities, which we multiplied by our own heat capacities. For 19 oxide and nitride films the median was 0.8 too, but that range was 0.5 to 1.6, and it predicted the changes between one laboratory's films no better than assuming none. In–Zn and In–Ga–Zn oxides read 0.45 to 0.75, and no oxide of Hf or Zr could be checked. Other temperatures are nearly unchecked, and the cold values can be much lower still, as Si₃N₄'s was at 100 K.", "at_300_k_w_per_m_k": 0.927, "along_x_y_and_z_at_300_k_w_per_m_k": [0.833, 1.06, 0.893], "by_temperature_w_per_m_k": {"100 K": 0.469, "150 K": 0.646, "200 K": 0.77, "250 K": 0.86, "300 K": 0.927, "400 K": 1.02, "500 K": 1.08, "600 K": 1.12}}, "dielectric_response": {"method": "Perturbation theory in r²SCAN+rVV10 by our DFT code, on a shifted 2×2×2 mesh, with the ions' part from the harmonic modes at Γ. One soft mode can dominate that part in a cell.", "known_error": "These weren't themselves checked against measurements. In 356 oxide cells both constants were a median 2% above those of a method in VASP, whose static constant erred by about 25% against measured oxides. That one was 1.6 to 1.8 times too high for five of nine films with much La or Zr, and only 0.4 to 0.6 of the four highest measured constants, those of Nb₂O₅, SrTa₂O₆, LaLuO₃ and a bismuth borate.", "electronic_dielectric_constant": 2.2, "static_dielectric_constant": 4.39, "mean_born_charges_e": {"Al": 2.72, "O": -1.61, "P": 3.46, "Si": 3.21}}, "run_times": ["r²SCAN+rVV10 relaxation, perturbation theory with a field and Allen–Feldman sums in our DFT code (97 atoms): 361 s on 16 vCPUs (AMD EPYC)."]}